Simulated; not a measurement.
{"formula": "Gd2MoO6", "space_group": "C2/c", "property": "vacancy", "of": {"defect": "Mo vacancy", "charge": 0}, "method": {"name": "r²SCAN supercell, relaxed in a fixed cell", "program": "dft", "known_error": "In 25 pure metals the vacancy's energy was 0.3 eV from the measured one on average and up to 1.1 eV off, and five vacancies other than O's in compounds with a gap were 0.2 to 1.1 eV too low; no alloy or metallic compound was checked, and of magnetic compounds only two oxides, whose O vacancies were 0.3 and 0.9 eV too high."}, "notes": ["It is in an antiferromagnetic supercell of 72 atoms that repeats every 10.0 Å.", "In the compound the chemical potential of Mo is at most its element's, and wherever it is lower, the vacancy costs less by as much.", "Only the neutral defect was calculated, though in a crystal with a gap a charged one may cost less.", "The remaining notes are on the crystal's structure and ground state.", "The gap in r²SCAN is typically 20 to 30% too narrow, by our tests.", "r²SCAN can choose the wrong magnetic order, or give one to a crystal that really has none."], "caution": "The crystal's structure or ground state is in some doubt; see the notes after the results.", "values": {"formation_energy_with_its_atom_put_in_its_element_eV": 12.03, "the_same_with_no_atom_moved_eV": 17.66, "element_as": "bcc Mo (space group Im-3m)", "change_of_net_moment_muB": null}, "structure": {"cell": {"a": 16.542, "b": 11.184, "c": 5.421, "beta": 108.26}, "sites": [["Gd", "4e", 0, 0.1096, 0.25], ["Gd", "4e", 0, 0.6349, 0.25], ["Gd", "8f", 0.1689, 0.1166, 0.881], ["Mo", "8f", 0.1544, 0.3588, 0.4396], ["O", "8f", 0.073, 0.2367, 0.5862], ["O", "8f", 0.0808, 0.4668, 0.4848], ["O", "8f", 0.092, 0.0175, 0.0796], ["O", "8f", 0.1063, 0.2795, 0.1385], ["O", "8f", 0.2276, 0.2971, 0.736], ["O", "8f", 0.2337, 0.4469, 0.3619]], "relaxed_in": "r²SCAN", "starting_structure": "a calculated one from the Materials Project"}, "ground_state": {"method": "r²SCAN", "program": "dft", "energy_above_hull_meV_per_atom": 0, "magnetic_order": "antiferromagnetic", "kind_of_order_is_decided_in_this_method": false}, "notes_on_the_results": {"notes": ["Relaxing moves the nearest atoms: 4 O by between 0.23 Å inwards and 0.04 Å outwards. That counts only the distance from the site, and the whole move is up to 1.20 Å. The distances that shorten by 0.4 Å or more, to under 3.6 Å, are 1 O–O from 2.66 to 1.32 Å, 1 O–O from 2.93 to 1.32 Å, 1 Mo–O from 2.99 to 2.45 Å, 2 Gd–O from 4.32 to 3.28 Å, 1 Gd–O from 4.10 to 3.33 Å, 1 Gd–O from 3.95 to 3.36 Å and 14 more, which may include new bonds.", "The vacancy puts spin on anions, and its direction against the crystal's spins wasn't searched, so its moment is unsure. The crystal's gap in r²SCAN is 2.42 eV, and the vacancy leaves 1.0 electrons in it, about 0.4 eV above the valence band, and 2.0 empty states in it, about 1.7 eV above the valence band. Further filled levels lie up to about 0.1 eV above the valence band.", "A learned potential (PET-OMat) gave DFT its first guess. It also pushed the atoms around this vacancy to look for other minima, and found nine low ones, of which DFT took the eight lowest. One of those led DFT to the form that counts. Such a search can miss a still lower one. Six further starting structures for DFT had a new bond or two between the vacancy's anions. Those gave no clearly lower form. Also relaxed: the same site from a starting structure with bonded anions, 0.78 eV higher (its largest move is O's 1.39 Å and its shortest new contact is O–O at 1.23 Å); the same site from another pushed guess, 0.87 eV higher (its largest move is O's 2.16 Å and its shortest new contact is O–O at 1.32 Å); the same site from another pushed guess, 0.93 eV higher (its largest move is O's 1.98 Å and its shortest new contact is O–O at 1.34 Å); the same site from a starting structure with bonded anions, 1.07 eV higher; the same site from its first guess, 1.18 eV higher; the same site from a starting structure with bonded anions, 1.60 eV higher; the same site from another pushed guess, 1.81 eV higher; the same site from a starting structure with bonded anions, 3.14 eV higher; the same site from a starting structure with bonded anions, 3.20 eV higher; the same site from a starting structure with bonded anions, 3.49 eV higher; the same site from the undistorted crystal, 4.87 eV higher.", "The remaining notes are on the crystal's structure and ground state.", "The magnetic order is undecided, since the lowest states are too close to rank with confidence."]}, "run_times": {"this_property": ["The learned potential PET-OMat, relaxations of a supercell with a vacancy (71 atoms, 1 defect position): 3.1 min on 16 vCPUs (AMD EPYC).", "r²SCAN relaxation in a fixed cell, 17 runs (9 k-points, spin-polarised): from 1.8 min (71 atoms, 8 steps) to 13 min (71 atoms, 35 steps) on 16 vCPUs, summing to 90 min.", "r²SCAN single point, 3 runs (71 atoms, spin-polarised): from 4.3 min to 18 min (both of those: 9 k-points) on 4 vCPUs (Intel Xeon), summing to 30 min.", "r²SCAN single point, 2 runs (36 atoms, spin-polarised): 25 s (18 k-points) and 43 s (36 k-points) on 16 vCPUs (AMD EPYC).", "Together these used 27 vCPU-hours.", "Its runs, timed or not, include those on the perfect crystal, but not any shared ones behind its element's energy."]}}